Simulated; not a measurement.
{"formula": "MgCdS2", "space_group": "R3m", "property": "band gap", "method": {"name": "HSE06, without phonons or spin–orbit coupling, but for the values that name the coupling", "program": "dft", "known_error": "In our tests on 150 semiconductors to which it gave 1 to 4 eV, HSE06 missed the measured gap by 0.3 eV on average, and was up to about 1 eV too narrow in ionic ones."}, "values": {"band_gap_eV": 2.95, "gap_type": "direct", "valence_top_at": "Γ", "conduction_bottom_at": "Γ", "least_direct_gap_eV": 2.95, "band_gap_with_spin_orbit_eV": 2.94}, "structure": {"cell": {"a": 4.082, "c": 19.971}, "sites": [["Mg", "3a", 0, 0, 0], ["Cd", "3a", 0, 0, 0.4981], ["S", "3a", 0, 0, 0.3707], ["S", "3a", 0, 0, 0.8775]], "relaxed_in": "r²SCAN", "starting_structure": "a calculated one from the Alexandria database"}, "ground_state": {"method": "r²SCAN", "program": "dft", "energy_above_hull_meV_per_atom": 20, "band_gap_eV": 2.42, "magnetic_order": "none"}, "notes_on_the_results": {"notes": ["The gap with spin–orbit coupling is HSE06's, less the 0.01 eV that the coupling takes from the gap in r²SCAN on this structure."]}, "run_times": {"this_property": ["HSE06 single point (4 atoms, 108 k-points): 8 s on 16 vCPUs (AMD EPYC).", "r²SCAN+SOC single point with band energies (4 atoms, 108 k-points, with a search for the band edges over many further k-points): 8 s on 16 vCPUs (AMD EPYC).", "Together these used 4.3 vCPU-minutes.", "Of these, the runs added for a study of the band edges with spin–orbit coupling (methods run: r²SCAN+SOC) used 2.1 vCPU-minutes.", "A calculation may also rest on runs that weren't added for it."]}}